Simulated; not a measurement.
{"formula": "InNbF6", "space_group": "Fm-3m", "property": "phonon spectrum", "method": {"name": "harmonic phonons by finite displacements in r²SCAN", "program": "Our DFT code for the forces and phonopy 4.13 for the interpolation, with our own scripts for the force constants and sums", "known_error": "In our tests of r²SCAN, 11 of 136 crystals with a measured structure had an imaginary mode, and in 7 crystals whose lowest mode was at 20i to 73i cm⁻¹, VASP's lay within 9 cm⁻¹ of it."}, "notes": ["The force constants are from frozen waves at 8 distinct wavevectors, on a superlattice that is at least 26 Å across.", "The LO–TO splitting is from Born charges and ε∞ found by perturbation theory in our DFT code with r²SCAN.", "The optical frequencies at Γ are without the shift of the longitudinal modes.", "The zone's boundary is listed only where a wave doubles the cell.", "The dispersion's lines are in the reciprocal axes of the conventional cell, and run from Γ up to the wave that doubles the primitive cell. A point with * is interpolated, which is least sure for the lowest branches, and can make a real mode imaginary. At ζ = 0 the longitudinal modes have their shift for that direction.", "A negative frequency is an imaginary one.", "The remaining notes are on the crystal's structure and ground state.", "The gap of a halide in r²SCAN is typically 25 to 35% too narrow, by our tests."], "caution": "Some of these results are doubtful; see the notes after them.", "structure": {"cell": {"a": 9.357}, "sites": [["In", "4a", 0, 0, 0], ["Nb", "4b", 0.5, 0.5, 0.5], ["F", "24e", 0.2963, 0, 0]], "relaxed_in": "r²SCAN", "starting_structure": "a calculated one from the Alexandria database"}, "values": {"has_imaginary_modes": true, "most_imaginary_frequency_cm-1": -31, "most_imaginary_at": "X", "highest_frequency_cm-1": 671, "optical_frequencies_at_gamma_cm-1": [-15, -15, -15, 52, 52, 52, 103, 103, 103, 216, 216, 216, 255, 255, 255, 543, 543, 569, 569, 569, 667], "highest_longitudinal_frequency_at_gamma_cm-1": 671, "frequencies_at_zone_boundary_cm-1": {"X": [-31, -15, -15, -15, 5, 5, 40, 43, 43, 103, 103, 105, 223, 223, 235, 252, 252, 256, 542, 573, 573, 578, 582, 666], "L": [-23, -23, -13, 39, 39, 50, 50, 57, 74, 103, 105, 105, 220, 220, 231, 253, 253, 254, 531, 531, 585, 585, 664, 670]}, "dispersion_cm-1": {"(ζ, 0, 0)": {"ζ = 0": [-15, -15, -15, 0, 0, 0, 52, 52, 94, 103, 103, 103, 216, 216, 220, 255, 255, 255, 543, 543, 569, 569, 667, 671], "ζ = 1/4*": [-17, -17, -15, 4, 4, 27, 52, 52, 88, 103, 103, 103, 217, 217, 222, 254, 254, 255, 542, 543, 571, 571, 666, 668], "ζ = 1/2": [-19, -19, -15, 3, 3, 40, 48, 48, 70, 103, 103, 104, 219, 219, 228, 253, 253, 256, 542, 543, 571, 571, 649, 666], "ζ = 3/4*": [-17, -17, -15, 8, 8, 15, 44, 44, 50, 103, 103, 105, 222, 222, 233, 252, 252, 256, 542, 554, 572, 572, 616, 666], "ζ = 1": [-31, -15, -15, -15, 5, 5, 40, 43, 43, 103, 103, 105, 223, 223, 235, 252, 252, 256, 542, 573, 573, 578, 582, 666]}, "(ζ, ζ, 0)": {"ζ = 0": [-15, -15, -15, 0, 0, 0, 52, 52, 94, 103, 103, 103, 216, 216, 220, 255, 255, 255, 543, 543, 569, 569, 667, 671], "ζ = 1/4*": [-20, -18, -15, 6, 24, 31, 51, 52, 87, 103, 103, 104, 217, 218, 223, 254, 254, 255, 535, 542, 572, 577, 666, 669], "ζ = 1/2": [-26, -21, -12, 6, 37, 46, 49, 50, 70, 103, 105, 105, 220, 224, 228, 253, 253, 254, 531, 543, 574, 585, 655, 665], "ζ = 3/4*": [-29, -20, -5, 8, 23, 32, 42, 46, 56, 103, 104, 105, 222, 225, 231, 252, 253, 255, 535, 550, 579, 581, 622, 665], "ζ = 1": [-31, -15, -15, -15, 5, 5, 40, 43, 43, 103, 103, 105, 223, 223, 235, 252, 252, 256, 542, 573, 573, 578, 582, 666]}, "(ζ, ζ, ζ)": {"ζ = 0": [-15, -15, -15, 0, 0, 0, 52, 52, 94, 103, 103, 103, 216, 216, 220, 255, 255, 255, 543, 543, 569, 569, 667, 671], "ζ = 1/8*": [-17, -17, -15, 13, 13, 18, 52, 52, 92, 103, 103, 103, 217, 217, 221, 254, 254, 255, 540, 540, 572, 572, 666, 671], "ζ = 1/4": [-20, -20, -14, 25, 25, 35, 52, 52, 87, 103, 104, 104, 218, 218, 225, 254, 254, 255, 536, 536, 578, 578, 666, 671], "ζ = 3/8*": [-22, -22, -13, 34, 34, 49, 51, 51, 80, 103, 105, 105, 220, 220, 229, 253, 253, 254, 532, 532, 583, 583, 665, 671], "ζ = 1/2": [-23, -23, -13, 39, 39, 50, 50, 57, 74, 103, 105, 105, 220, 220, 231, 253, 253, 254, 531, 531, 585, 585, 664, 670]}}, "density_of_states": {"bin_width_cm-1": 40, "percent_of_modes": [10, 14, 13, 0, 0, 12, 12, 0, 0, 0, 0, 0, 0, 8, 8, 1, 7], "percent_imaginary": 12.7}, "mean_frequency_cm-1": null, "zero_point_energy_meV_per_atom": null, "vibrational_entropy_J_per_K_mol_atoms": null, "isochoric_heat_capacity_J_per_K_mol_atoms": null}, "ground_state": {"method": "r²SCAN", "program": "our DFT code", "energy_above_hull_meV_per_atom": 32, "magnetic_order": "none"}, "repeats": [{"of": "harmonic phonons", "report": ["Where the record gives no value, any figure that this repeat has for it isn't a value either.", "VASP repeated the harmonic phonons with r²SCAN, on our DFT code's structure, at all its wavevectors. The Born charges and ε∞ are our DFT code's.", "Stability of the harmonic phonons in r²SCAN: there are imaginary modes at 8 of the 8 wavevectors that were calculated. The lowest mode is 58i cm⁻¹ at q = (1/2, 1/2, 0). It has 99% of its kinetic energy on F. F moves furthest. So the crystal would distort at 0 K, unless zero-point motion prevents it. Heat can make such a structure stable, which harmonic phonons can't show. Here q is in the reciprocal axes of the conventional cell.", "At Γ the optical modes are at 19i (×3), 52 (×3), 104 (×3), 217 (×3), 255 (×3), 543 (×2), 570 (×3) and 668 cm⁻¹. That is without the field of a longitudinal wave, with which the highest is 671 cm⁻¹. The whole spectrum's top is 672 cm⁻¹.", "On the zone's boundary, where a wave doubles the cell, the lowest mode at each point is 54i cm⁻¹ at X and 16i cm⁻¹ at L.", "The following don't count as values, since they need every mode to be real. With every imaginary mode, which is 14.1% of all, taken as a real one of the same size, the sums over the zone give a mean frequency of 234 cm⁻¹, a zero-point energy of 43.5 meV per atom, and at 298 K an entropy of 39.5 and a heat capacity of 21.3 J/(K·mol of atoms). The lowest gap in the spectrum runs from 112 to 215 cm⁻¹.", "For this check both codes moved the atoms by about 0.025 Å, and not the first run's 0.003, so our test by energy that the electrons kept their state is looser. VASP's energy at rest isn't tested, since the codes' energies can't be compared.", "VASP repeated the forces on our DFT code's structure. VASP finds a mode of 58i cm⁻¹ at q = (1/2, 1/2, 0), so it gives no value that needs every mode to be real."], "run_times": {"this_calculation": ["Our DFT code, r²SCAN single point, 11 runs: from 10 s (8 atoms, 4×4×4 k-mesh) to 37 s (16 atoms, 32 k-points) on 4 vCPUs, summing to 3.8 min.", "Our DFT code, r²SCAN single point, 20 runs (32 atoms, 16 k-points): 12 to 57 s each on 16 vCPUs, summing to 7.2 min.", "phonopy, phonon spectrum and thermal properties from given force constants (8 atoms): 2 s on 4 vCPUs (Intel Xeon)."]}}], "notes_on_the_results": {"notes": ["There are imaginary modes at 8 of the 8 wavevectors that were calculated. The lowest calculated mode is 31i cm⁻¹ at X. It has 60% of its kinetic energy on F and 39% on Nb, and moves the atoms mostly along the wavevector. F moves furthest. So the crystal would distort at 0 K, unless zero-point motion prevents it. Heat can make such a structure stable, which harmonic phonons can't show.", "The sums over the modes don't count as values, since they need every mode to be real. With every imaginary mode, which is 12.7% of all, taken as a real one of the same size, the sums over the zone give a mean frequency of 233 cm⁻¹, a zero-point energy of 43.3 meV per atom, and at 298 K an entropy of 41.1 and a heat capacity of 21.3 J/(K·mol of atoms). The lowest gap in the spectrum runs from 94 to 103 cm⁻¹.", "The remaining notes are on the crystal's structure and ground state.", "The crystal lies 32 meV per atom above another structure of this formula, one from our own calculations in space group P2/c."]}, "run_times": {"this_property": ["Our DFT code, r²SCAN single point, 12 runs: from 7 s (8 atoms, 4×4×4 k-mesh) to 46 s (16 atoms, 32 k-points) on 4 vCPUs (Intel Xeon), summing to 5.7 min.", "Our DFT code, r²SCAN single point, 20 runs (32 atoms, 16 k-points): 11 to 29 s each on 16 vCPUs, summing to 6.0 min.", "Our DFT code, r²SCAN DFPT permittivity and Born charges with their ground state (8 atoms, 4×4×4 k-mesh, further k-points of its own for the field's response): 22 s on 4 vCPUs (Intel Xeon).", "phonopy, phonon spectrum and thermal properties from given force constants (8 atoms): 2 s on 4 vCPUs (AMD EPYC).", "phonopy, phonon density of states from given force constants (8 atoms): 4 s on 4 vCPUs (AMD EPYC).", "phonopy, phonon dispersion from given force constants (8 atoms): 1 s on 4 vCPUs (AMD EPYC).", "Together these used 2.0 vCPU-hours."]}}